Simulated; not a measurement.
{"fragment": "CH3CH(CH3)CH3", "formula": "C4H10", "face": "γ-TiAl(110)", "about": "Part of a network of reactions for the thermal atomic layer deposition of TiAl on itself. The slab was cut from the crystal at rev-vdW-DF2's lattice (a = 2.808, c = 4.064 Å), and is 8.4 Å thick, with its lowest 57% of atoms held and Al outermost. Its indices are those of the usual four-atom cell, whose a is √2 times that one. In rev-vdW-DF2 it had the lowest surface energy, by only 1 to 3%, of 8 endings of 5 low-index faces that aren't polar, each in its smallest cell, at chemical potentials midway between those of the film's equilibria with its two neighbouring solids. In rev-vdW-DF2's tests of this slab with Cl, CO and an adatom, a finer k-mesh than the energies' moved an energy of adsorption by up to 0.02 eV (1.3%), a wider cell (where the site was the same) by 0.02 eV (1.4%), and more held layers by 0.09 eV (6.0%), where the percentages are of those energies' mean size. The film is taken to be this form of the crystal, though it may grow in another, or be amorphous. The clean slab has no moment in rev-vdW-DF2, but r²SCAN+rVV10 has a magnetic state that is 5 meV an atom lower, which isn't used.", "method": "Plane-wave PAW DFT. rev-vdW-DF2 made the structures and vibrations, from starts that learned potentials proposed, and r²SCAN+rVV10, optB88-vdW and RPBE are single points on those structures. optB88-vdW is close kin to rev-vdW-DF2, so their agreement shows little, and RPBE has no dispersion, so it binds large fragments too weakly. A star marks what is adsorbed. Each fragment is alone in its cell on a clean face, where a film that grows is crowded and rough. Energies are electronic, with no zero-point energy unless they say so. The slab is Al48Ti36, with its lowest 48 atoms held, in a cell of 1.37 nm² by 27.5 Å, with a dipole correction. Its k-mesh is 2×2 shifted for structures and 3×3 for energies, which are extrapolated from a Gaussian smearing of 0.2 eV. Each energy had a search for lower electronic states. rev-vdW-DF2's also tested for a magnet, and the other methods have spin only where it found one. Free molecules and solids were relaxed in rev-vdW-DF2 too, in cells and meshes of their own, and each method has one cutoff for them and the slab. Atoms count as bonded within 1.22 times the sum of their covalent radii plus 0.1 Å, and hollows of different stacking aren't told apart. Wavenumbers are with the slab held still, so by the reduced mass the stretch of a bond to one of its atoms is too low, by up to about half where that atom is much the lighter.", "search": "The learned potential PET-MAD relaxed 112 starts, which were made by docking it at random sites. It then tried 64 changes to the lowest. Another learned potential relaxed 144 more starts. DFT relaxed 5 of the proposed structures.", "known_errors": ["Against 9 binding energies of H, O and small molecules on Ru, Rh and Ir, derived from measurements, the mean absolute error was 0.33 eV (29% of the mean size) in rev-vdW-DF2, 0.49 (43%) in r²SCAN+rVV10, 0.33 (29%) in optB88-vdW and 0.29 (25%) in RPBE. In rev-vdW-DF2, all of them were too strong. RPBE's error is mostly that of NH₃ and two alkanes, which it binds too weakly or not at all. In rev-vdW-DF2, 7 differences between them of over 0.2 eV (0.61 on average) were 25% off, and 100% had the right sign. So rev-vdW-DF2 missed our pass mark (0.2 eV and 25%, with differences under 50% off and 85% right in sign). Trends between faces are barely tested. No measured case had a halogen, a precursor or a large ligand, or was on Mo or a compound.", "A random 75 early fragments were searched again, about three times as hard and from another seed. In rev-vdW-DF2 that found a state over 0.1 eV lower (3% of a mean formation energy) in 6 of them, by at most 0.8 eV. The larger ones among them had had about 50 to 65 starts on PET-MAD, where later ones have 112."], "adsorption_energy_eV": {"reaction": "CH3CH(CH3)CH3(g) → CH3CH(CH3)CH3*", "rev-vdW-DF2": -0.32, "r²SCAN+rVV10": -0.31, "optB88-vdW": -0.4, "RPBE": 0.15, "range": "0.55 eV, 186% of their mean size (0.09 eV without RPBE)", "signs": "differ, but only by RPBE's"}, "formation_energy_eV": {"reaction": "4 CH4(g) → CH3CH(CH3)CH3* + 3 H2(g)", "rev-vdW-DF2": 1.57, "r²SCAN+rVV10": 1.84, "optB88-vdW": 1.5, "RPBE": 2.52, "range": "1.02 eV, 55% of their mean size (0.34 eV without RPBE)", "signs": "agree"}, "desorption": {"about": "Whole, by detailed balance with an ideal gas, assuming that every collision sticks with no barrier, on 15 sites a nm². It may react sooner. The adsorbate's atoms vibrate harmonically on a rigid slab, with imaginary modes and those under 50 cm⁻¹ raised to that, which understates the entropy of what is loosely bound.", "°C": [200, 300, 400], "rev-vdW-DF2_zero_point_change_on_adsorbing_eV": 0.01, "free_energy_of_adsorption_at_10_Pa_eV": {"rev-vdW-DF2": [0.75, 0.96, 1.17], "r²SCAN+rVV10": [0.76, 0.97, 1.18], "optB88-vdW": [0.67, 0.88, 1.09]}, "log10_rate_constant_per_s": {"rev-vdW-DF2": [12.0, 12.4, 12.7], "r²SCAN+rVV10": [12.2, 12.6, 12.8], "optB88-vdW": [11.2, 11.8, 12.1], "range": [1.0, 0.8, 0.7]}, "unbound_at_this_structure_or_too_weakly_bound_for_a_rate_in": ["RPBE"]}, "in_rev-vdW-DF2": {"bonded": "no bond to the slab", "bonds_to_the_slab_Å": "none, and the nearest contact is 3.18 Å", "own_bonds_Å": {"C1–C5": 1.53, "C5–C7": 1.53, "C5–C11": 1.53}, "bader_charge_e": -0.08, "bader_charges_e": {"C1": 0.02, "C5": 0.07, "C7": 0.02, "C11": 0.02}, "work_function_eV": {"clean": 4.29, "with_it": 4.25}, "largest_move_of_a_slab_atom_Å": 0.01, "wavenumbers_cm-1": "5i 22 34 47 57 68 222 259 262 357 359 422 782 893 894 924 949 952 1160 1161 1165 1314 1317 1346 1346 1375 1427 1427 1428 1452 1452 1455 2869 2915 2917 2923 2973 2977 2979 2981 2986 2989", "structure_Å": "C1 0.00 0.00 3.71; H2 0.55 -0.89 3.37; H3 -1.02 -0.07 3.30; H4 -0.08 -0.04 4.81; C5 0.69 1.29 3.25; H6 0.75 1.26 2.15; C7 2.12 1.36 3.78; H8 2.72 0.49 3.47; H9 2.64 2.27 3.42; H10 2.13 1.40 4.89; C11 -0.12 2.52 3.65; H12 0.36 3.45 3.28; H13 -1.14 2.48 3.24; H14 -0.20 2.60 4.75"}, "run_times": ["a search for a fragment's poses with the learned potential PET-MAD (98 atoms): 537 s on 16 vCPUs (AMD EPYC).", "relaxations with a learned potential, and not DFT (98 atoms): 18 s on one shared H100.", "rev-vdW-DF2 relaxation of a slab, 6 runs (84 to 98 atoms): 24 to 507 s each on 16 vCPUs (AMD EPYC, Intel Xeon).", "rev-vdW-DF2 single point on a slab, with a search for lower electronic states, 3 runs (84 to 98 atoms): 22 to 842 s each on 16 vCPUs (AMD EPYC).", "r²SCAN+rVV10 single point on a slab, with a search for lower electronic states, 2 runs (84 to 98 atoms): 122 to 143 s each on 16 vCPUs (AMD EPYC).", "optB88-vdW single point on a slab, with a search for lower electronic states, 2 runs (84 to 98 atoms): 37 to 51 s each on 16 vCPUs (AMD EPYC).", "RPBE single point on a slab, with a search for lower electronic states, 2 runs (84 to 98 atoms): 27 to 45 s each on 16 vCPUs (AMD EPYC).", "rev-vdW-DF2 force constants of an adsorbate by finite differences in the DFT code, 3 runs (98 atoms): 431 to 1,702 s each on 16 vCPUs (AMD EPYC, Intel Xeon)."]}